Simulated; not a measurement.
{"formula": "Hg3SbAsS3", "space_group": "P2_1/c", "property": "Bader charges", "method": {"name": "r²SCAN+rVV10, with Bader's analysis of the density", "program": "our DFT code", "known_error": "In our tests on over 100 crystals, our DFT code's and VASP's mean charges of an element differed by 0.01 e in the median, and by about 0.3 e at most, in perchlorates, where our DFT code's match a calculation with all the electrons."}, "notes": ["Sites are numbered by element in the order of the structure's list, and are given only where an element's atoms differ by 0.05 e or more.", "A Bader charge is not an oxidation state: in a salt it's usually smaller, and in an alloy it also counts how the atoms share the space.", "Our own script averages the atoms' charges, and gives any maximum of the density on a bond between two like atoms of a non-metal or metalloid to those atoms.", "The values leave out spin–orbit coupling.", "The remaining notes are on the crystal's structure and ground state.", "The gap in r²SCAN+rVV10 is typically 20 to 30% too narrow, by our tests."], "values": {"mean_charges_e": {"Hg": 0.35, "Sb": 1.23, "As": -0.03, "S": -0.75}, "charges_of_unlike_sites_e": {"Hg1": 0.37, "Hg2": 0.3, "Hg3": 0.38}, "mean_basin_volumes_Å3": {"Hg": 25.8, "Sb": 22.9, "As": 24.4, "S": 25.5}}, "structure": {"cell": {"a": 11.619, "b": 4.4, "c": 19.262, "beta": 125.19}, "sites": [["Hg", "4e", 0.0553, 0.2311, 0.4249], ["Hg", "4e", 0.2029, 0.7137, 0.3127], ["Hg", "4e", 0.2998, 0.135, 0.6813], ["Sb", "4e", 0.409, 0.6885, 0.5514], ["As", "4e", 0.0942, 0.1499, 0.6916], ["S", "4e", 0.1834, 0.6096, 0.5369], ["S", "4e", 0.3114, 0.0644, 0.4306], ["S", "4e", 0.4952, 0.0517, 0.6687]], "relaxed_in": "r²SCAN+rVV10", "starting_structure": "a measured one from the Crystallography Open Database"}, "ground_state": {"method": "r²SCAN+rVV10", "program": "our DFT code", "energy_above_hull_meV_per_atom": 0, "magnetic_order": "none"}, "run_times": {"this_property": ["Our DFT code, r²SCAN+rVV10 single point with Bader charges (32 atoms, 56 k-points): 58 s on 16 vCPUs (Intel Xeon)."]}}